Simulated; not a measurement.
{"formula": "Sc5RuAl4", "space_group": "P4/mmm", "property": "orbital make-up of the electronic states", "method": {"name": "r²SCAN, with Löwdin's projections of the states", "program": "our DFT code", "known_error": "In our tests on 61 crystals, our DFT code and VASP agreed within 0.05 eV on a centre and 1 point on a share nine times in ten, but another choice of orbitals often changes a share by 10 to 60% of itself, and typically moves a centre by 0.1 eV, or by 0.3 for an early metal's d and 0.7 for a metal's p."}, "notes": ["Our DFT code projects the states on free atoms' orbitals, made orthogonal by Löwdin's method, and our own script averages over energy, so counts and shares are approximate.", "A shell's centre is the mean energy of the middle 80% of its filled states, over all its element's atoms, and its marks are the means around their 10% and 90% points. Its count includes its share of the bonds, so a formally empty shell has one too.", "Energies are from the Fermi level, and states are counted down to −12 eV, or −17 for Sc 3d and Al 3p. A shell may have gaps between its marks, so its centre is a mean and needn't be a level. Weight in a distant band can pull a mark far out, and the centre too.", "Densities of states are of both spins, and are converged to about 5%, except beside narrow peaks and in dips. Those at the Fermi level are averaged over about 0.1 eV, so beside a steep edge they take in its tail.", "The rest of the states lies in shells that aren't named, such as most elements' outer s, or in no orbital, as between the atoms. Most metals' empty p shells aren't projected on, so their neighbours' counts and shares take in part of that weight.", "The d shell of Sc is wide enough to take in part of the neighbours' states, so its weight in the filled states and at the Fermi level can be too high."], "values": {"filled_shells": {"Sc 3d": {"electrons_per_atom": 1.9, "centre_eV": -1.87, "lower_mark_eV": -4.5, "upper_mark_eV": -0.4}, "Ru 4d": {"electrons_per_atom": 7.4, "centre_eV": -2.16, "lower_mark_eV": -3.3, "upper_mark_eV": -1.2}, "Al 3p": {"electrons_per_atom": 2.4, "centre_eV": -2.58, "lower_mark_eV": -5.7, "upper_mark_eV": -0.9}}, "states_at_the_fermi_level_per_eV_per_atom": 0.38, "mean_states_per_eV_per_atom_in_ranges_from_the_fermi_level": {"−1.5 to 0 eV": 0.57, "−0.3 to 0 eV": 0.37, "0 to 0.3 eV": 0.34, "0 to 1.5 eV": 0.83}, "shares_at_the_fermi_level_percent": {"Sc 3d": 68, "Al 3p": 18, "Ru 4d": 4, "the rest": 10}, "states_at_the_fermi_level_per_eV_per_atom_of_its_element": {"Sc 3d": 0.51, "Ru 4d": 0.15, "Al 3p": 0.17}}, "structure": {"cell": {"a": 3.321, "c": 16.874}, "sites": [["Sc", "1a", 0, 0, 0], ["Sc", "2g", 0, 0, 0.2061], ["Sc", "2g", 0, 0, 0.4117], ["Ru", "1d", 0.5, 0.5, 0.5], ["Al", "2h", 0.5, 0.5, 0.103], ["Al", "2h", 0.5, 0.5, 0.3094]], "relaxed_in": "r²SCAN", "starting_structure": "a calculated one from the Alexandria database"}, "ground_state": {"method": "r²SCAN", "program": "our DFT code", "energy_above_hull_meV_per_atom": 6, "magnetic_order": "none"}, "notes_on_the_results": {"notes": ["Within 1.5 eV of the Fermi level the density of states, per eV and atom and averaged over about 0.1 eV, is highest (1.46) at the upper end of that range. Within 1.5 eV of the Fermi level it is lowest (0.25) at +0.25 eV."]}, "run_times": {"this_property": ["Our DFT code, r²SCAN single point with density of states (10 atoms, 363 k-points, 1,600-point k-mesh for the density of states): 14 s on 16 vCPUs (AMD EPYC)."]}}